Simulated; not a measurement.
{"formula": "V3MoRh4", "space_group": "Pmma", "property": "Bader charges", "method": {"name": "r²SCAN, with Bader's analysis of the density", "program": "our DFT code", "known_error": "In our tests on over 100 crystals, our DFT code's and VASP's mean charges of an element differed by 0.01 e in the median, and by about 0.3 e at most, in perchlorates, where our DFT code's match a calculation with all the electrons."}, "notes": ["A Bader charge is not an oxidation state: in a salt it's usually smaller, and in an alloy it also counts how the atoms share the space.", "Our own script averages the atoms' charges, and gives any maximum of the density on a bond between two like atoms of a non-metal or metalloid to those atoms.", "Electrons between the atoms, as in an electride, count as an atom's unless the density has a maximum there.", "The remaining notes are on the crystal's structure and ground state.", "r²SCAN can give a metal moments that are too large, or that the real one lacks, and can choose the wrong order."], "caution": "The crystal's structure or ground state is in some doubt; see the notes after the results.", "structure": {"cell": {"a": 8.704, "b": 5.459, "c": 4.637}, "sites": [["V", "2a", 0, 0, 0], ["V", "2e", 0.25, 0, 0.3546], ["V", "2f", 0.25, 0.5, 0.3519], ["Mo", "2b", 0, 0.5, 0], ["Rh", "4h", 0, 0.2479, 0.5], ["Rh", "4k", 0.25, 0.2458, 0.8555]], "relaxed_in": "r²SCAN", "starting_structure": "a calculated one from the Alexandria database"}, "values": {"mean_charges_e": {"V": 1.06, "Mo": 0.56, "Rh": -0.94}, "mean_basin_volumes_Å3": {"V": 9.9, "Mo": 13.8, "Rh": 16.7}}, "ground_state": {"method": "r²SCAN", "program": "our DFT code", "energy_above_hull_meV_per_atom": 51, "magnetic_order": "antiferromagnetic", "kind_of_order_is_decided_in_this_method": false}, "notes_on_the_results": {"notes": ["The remaining notes are on the crystal's structure and ground state.", "The magnetic order is undecided, since the lowest states are too close to rank with confidence.", "In its magnetic order, a distortion shifts atoms by up to 0.04 Å, which is averaged out in the structure that is given."]}, "run_times": {"this_property": ["Our DFT code, r²SCAN single point with Bader charges (32 atoms, 240 k-points, spin-polarised): 3.9 min on 16 vCPUs (AMD EPYC)."]}}